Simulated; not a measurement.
{"formula": "Cs2CdCr4O14·2H2O", "space_group": "P-1", "property": "infrared spectrum", "method": {"name": "r²SCAN, from the harmonic vibrations at Γ and the Born charges", "program": "dft", "known_error": "In our tests of r²SCAN on 200 measured infrared and Raman lines of 41 crystals, half of the frequencies were within 1.6% and nine in ten within 7%, soft ones worst, but no intensity was compared with a measurement."}, "notes": ["By symmetry, the optical modes are 39Ag, seen in Raman spectra alone; and 39Au, seen in infrared spectra alone.", "Only a few kinds of bond are examined in naming a mode's motion, so it may also stretch others.", "The lines are at their harmonic, transverse frequencies. Stability away from Γ wasn't calculated. Intensities are areas, averaged over directions and for a mole of the formula as it's written. A relative one has the largest as 100, and is null where symmetry forbids the line. Only the main shares of the kinetic energy are given.", "Harmonic stretches of bonds to H lie several per cent above the real ones.", "The remaining notes are on the crystal's structure and ground state.", "In a chromate or an alkali metal's vanadate, the gap in r²SCAN can be too wide, as four were by 15 to 23% in our tests."], "values": {"infrared_active_lines": 39, "strongest_line_cm-1": 3437, "its_intensity_km_per_mol": 4649, "total_intensity_km_per_mol": 19509, "highest_polar_longitudinal_frequency_cm-1": 3466, "lines": [{"frequency_cm-1": 41, "symmetry": "Ag", "relative_intensity": null, "raman_active": true, "kinetic_energy": "Cs 80%"}, {"frequency_cm-1": 42, "symmetry": "Ag", "relative_intensity": null, "raman_active": true, "kinetic_energy": "Cs 38%, O 38%, Cr 24%"}, {"frequency_cm-1": 45, "symmetry": "Ag", "relative_intensity": null, "raman_active": true, "kinetic_energy": "O 41%, Cs 33%, Cr 26%"}, {"frequency_cm-1": 47, "symmetry": "Au", "relative_intensity": 0, "raman_active": false, "kinetic_energy": "Cs 56%, O 24%"}, {"frequency_cm-1": 59, "symmetry": "Au", "relative_intensity": 0, "raman_active": false, "kinetic_energy": "O 46%, Cd 38%"}, {"frequency_cm-1": 59, "symmetry": "Ag", "relative_intensity": null, "raman_active": true, "kinetic_energy": "Cs 47%, O 38%"}, {"frequency_cm-1": 60, "symmetry": "Ag", "relative_intensity": null, "raman_active": true, "kinetic_energy": "O 68%, Cr 31%"}, {"frequency_cm-1": 63, "symmetry": "Au", "relative_intensity": 0, "raman_active": false, "kinetic_energy": "Cs 43%, O 35%"}, {"frequency_cm-1": 65, "symmetry": "Ag", "relative_intensity": null, "raman_active": true, "kinetic_energy": "Cs 45%, O 38%, Cr 16%"}, {"frequency_cm-1": 67, "symmetry": "Au", "relative_intensity": 0, "raman_active": false, "kinetic_energy": "O 32%, Cs 28%, Cd 24%"}, {"frequency_cm-1": 72, "symmetry": "Au", "relative_intensity": 0, "raman_active": false, "kinetic_energy": "O 50%, Cs 21%, Cr 20%"}, {"frequency_cm-1": 77, "symmetry": "Ag", "relative_intensity": null, "raman_active": true, "kinetic_energy": "O 57%, Cr 22%, Cs 20%"}, {"frequency_cm-1": 77, "symmetry": "Au", "relative_intensity": 0, "raman_active": false, "kinetic_energy": "O 59%, Cd 20%"}, {"frequency_cm-1": 80, "symmetry": "Ag", "relative_intensity": null, "raman_active": true, "kinetic_energy": "O 50%, Cr 27%, Cs 22%"}, {"frequency_cm-1": 89, "symmetry": "Au", "relative_intensity": 0, "raman_active": false, "kinetic_energy": "O 64%, Cd 22%"}, {"frequency_cm-1": 90, "symmetry": "Au", "relative_intensity": 2, "raman_active": false, "kinetic_energy": "O 34%, Cs 33%, Cr 23%"}, {"frequency_cm-1": 100, "symmetry": "Ag", "relative_intensity": null, "raman_active": true, "kinetic_energy": "O 83%"}, {"frequency_cm-1": 107, "symmetry": "Ag", "relative_intensity": null, "raman_active": true, "kinetic_energy": "O 85%"}, {"frequency_cm-1": 109, "symmetry": "Au", "relative_intensity": 0, "raman_active": false, "kinetic_energy": "O 76%"}, {"frequency_cm-1": 110, "symmetry": "Au", "relative_intensity": 0, "raman_active": false, "kinetic_energy": "O 92%"}, {"frequency_cm-1": 127, "symmetry": "Ag", "relative_intensity": null, "raman_active": true, "kinetic_energy": "O 85%"}, {"frequency_cm-1": 140, "symmetry": "Ag", "relative_intensity": null, "raman_active": true, "kinetic_energy": "O 81%, Cr 17%"}, {"frequency_cm-1": 145, "symmetry": "Au", "relative_intensity": 2, "raman_active": false, "kinetic_energy": "O 61%, Cd 30%"}, {"frequency_cm-1": 160, "symmetry": "Ag", "relative_intensity": null, "raman_active": true, "kinetic_energy": "O 88%", "motion": "shifts H₂O groups"}, {"frequency_cm-1": 167, "symmetry": "Au", "relative_intensity": 1, "raman_active": false, "kinetic_energy": "O 52%, Cd 37%"}, {"frequency_cm-1": 179, "symmetry": "Au", "relative_intensity": 0, "raman_active": false, "kinetic_energy": "O 80%"}, {"frequency_cm-1": 205, "symmetry": "Ag", "relative_intensity": null, "raman_active": true, "kinetic_energy": "O 89%", "motion": "shifts H₂O groups"}, {"frequency_cm-1": 217, "symmetry": "Au", "relative_intensity": 2, "raman_active": false, "kinetic_energy": "O 86%"}, {"frequency_cm-1": 231, "symmetry": "Ag", "relative_intensity": null, "raman_active": true, "kinetic_energy": "O 82%, Cr 18%"}, {"frequency_cm-1": 235, "symmetry": "Au", "relative_intensity": 0, "raman_active": false, "kinetic_energy": "O 85%"}, {"frequency_cm-1": 238, "symmetry": "Ag", "relative_intensity": null, "raman_active": true, "kinetic_energy": "O 82%, Cr 17%"}, {"frequency_cm-1": 242, "symmetry": "Ag", "relative_intensity": null, "raman_active": true, "kinetic_energy": "O 79%, Cr 20%"}, {"frequency_cm-1": 246, "symmetry": "Au", "relative_intensity": 0, "raman_active": false, "kinetic_energy": "O 70%, Cr 25%"}, {"frequency_cm-1": 252, "symmetry": "Au", "relative_intensity": 1, "raman_active": false, "kinetic_energy": "O 75%, Cr 20%"}, {"frequency_cm-1": 325, "symmetry": "Ag", "relative_intensity": null, "raman_active": true, "kinetic_energy": "O 91%", "motion": "shifts H₂O groups"}, {"frequency_cm-1": 340, "symmetry": "Au", "relative_intensity": 0, "raman_active": false, "kinetic_energy": "O 93%"}, {"frequency_cm-1": 350, "symmetry": "Ag", "relative_intensity": null, "raman_active": true, "kinetic_energy": "O 94%"}, {"frequency_cm-1": 351, "symmetry": "Au", "relative_intensity": 1, "raman_active": false, "kinetic_energy": "O 79%", "motion": "shifts H₂O groups"}, {"frequency_cm-1": 374, "symmetry": "Au", "relative_intensity": 2, "raman_active": false, "kinetic_energy": "O 77%, Cr 23%"}, {"frequency_cm-1": 374, "symmetry": "Ag", "relative_intensity": null, "raman_active": true, "kinetic_energy": "O 85%"}, {"frequency_cm-1": 376, "symmetry": "Ag", "relative_intensity": null, "raman_active": true, "kinetic_energy": "O 85%"}, {"frequency_cm-1": 378, "symmetry": "Au", "relative_intensity": 0, "raman_active": false, "kinetic_energy": "O 87%"}, {"frequency_cm-1": 379, "symmetry": "Au", "relative_intensity": 0, "raman_active": false, "kinetic_energy": "O 80%, Cr 19%"}, {"frequency_cm-1": 384, "symmetry": "Ag", "relative_intensity": null, "raman_active": true, "kinetic_energy": "O 81%, Cr 19%"}, {"frequency_cm-1": 387, "symmetry": "Au", "relative_intensity": 0, "raman_active": false, "kinetic_energy": "O 87%"}, {"frequency_cm-1": 391, "symmetry": "Ag", "relative_intensity": null, "raman_active": true, "kinetic_energy": "O 85%"}, {"frequency_cm-1": 399, "symmetry": "Au", "relative_intensity": 0, "raman_active": false, "kinetic_energy": "O 83%, Cr 16%"}, {"frequency_cm-1": 401, "symmetry": "Ag", "relative_intensity": null, "raman_active": true, "kinetic_energy": "O 79%, Cr 21%"}, {"frequency_cm-1": 414, "symmetry": "Ag", "relative_intensity": null, "raman_active": true, "kinetic_energy": "O 85%"}, {"frequency_cm-1": 419, "symmetry": "Au", "relative_intensity": 0, "raman_active": false, "kinetic_energy": "O 82%, Cr 15%"}, {"frequency_cm-1": 572, "symmetry": "Ag", "relative_intensity": null, "raman_active": true, "kinetic_energy": "H 78%", "motion": "turns H₂O groups"}, {"frequency_cm-1": 575, "symmetry": "Au", "relative_intensity": 9, "raman_active": false, "kinetic_energy": "H 88%", "motion": "turns H₂O groups"}, {"frequency_cm-1": 588, "symmetry": "Au", "relative_intensity": 0, "raman_active": false, "kinetic_energy": "O 55%, Cr 38%"}, {"frequency_cm-1": 600, "symmetry": "Ag", "relative_intensity": null, "raman_active": true, "kinetic_energy": "O 49%, Cr 34%, H 17%"}, {"frequency_cm-1": 753, "symmetry": "Au", "relative_intensity": 56, "raman_active": false, "kinetic_energy": "H 73%, O 22%", "motion": "turns H₂O groups"}, {"frequency_cm-1": 758, "symmetry": "Ag", "relative_intensity": null, "raman_active": true, "kinetic_energy": "H 88%", "motion": "turns H₂O groups"}, {"frequency_cm-1": 763, "symmetry": "Ag", "relative_intensity": null, "raman_active": true, "kinetic_energy": "H 90%", "motion": "turns H₂O groups"}, {"frequency_cm-1": 773, "symmetry": "Au", "relative_intensity": 3, "raman_active": false, "kinetic_energy": "H 96%", "motion": "turns H₂O groups"}, {"frequency_cm-1": 791, "symmetry": "Ag", "relative_intensity": null, "raman_active": true, "kinetic_energy": "O 69%, Cr 22%", "motion": "stretches Cr–O"}, {"frequency_cm-1": 803, "symmetry": "Au", "relative_intensity": 35, "raman_active": false, "kinetic_energy": "O 62%, H 21%, Cr 17%", "motion": "stretches Cr–O"}, {"frequency_cm-1": 932, "symmetry": "Ag", "relative_intensity": null, "raman_active": true, "kinetic_energy": "O 86%", "motion": "stretches Cr–O"}, {"frequency_cm-1": 940, "symmetry": "Au", "relative_intensity": 20, "raman_active": false, "kinetic_energy": "O 90%", "motion": "stretches Cr–O"}, {"frequency_cm-1": 956, "symmetry": "Ag", "relative_intensity": null, "raman_active": true, "kinetic_energy": "O 72%, Cr 27%", "motion": "stretches Cr–O"}, {"frequency_cm-1": 961, "symmetry": "Au", "relative_intensity": 20, "raman_active": false, "kinetic_energy": "O 73%, Cr 27%", "motion": "stretches Cr–O"}, {"frequency_cm-1": 964, "symmetry": "Au", "relative_intensity": 31, "raman_active": false, "kinetic_energy": "O 77%, Cr 22%", "motion": "stretches Cr–O"}, {"frequency_cm-1": 969, "symmetry": "Au", "relative_intensity": 25, "raman_active": false, "kinetic_energy": "O 69%, Cr 30%", "motion": "stretches Cr–O"}, {"frequency_cm-1": 974, "symmetry": "Ag", "relative_intensity": null, "raman_active": true, "kinetic_energy": "O 81%, Cr 18%", "motion": "stretches Cr–O"}, {"frequency_cm-1": 983, "symmetry": "Ag", "relative_intensity": null, "raman_active": true, "kinetic_energy": "O 69%, Cr 29%", "motion": "stretches Cr–O"}, {"frequency_cm-1": 1022, "symmetry": "Ag", "relative_intensity": null, "raman_active": true, "kinetic_energy": "O 71%, Cr 29%", "motion": "stretches Cr–O"}, {"frequency_cm-1": 1023, "symmetry": "Au", "relative_intensity": 17, "raman_active": false, "kinetic_energy": "O 70%, Cr 30%", "motion": "stretches Cr–O"}, {"frequency_cm-1": 1030, "symmetry": "Ag", "relative_intensity": null, "raman_active": true, "kinetic_energy": "O 71%, Cr 28%", "motion": "stretches Cr–O"}, {"frequency_cm-1": 1034, "symmetry": "Au", "relative_intensity": 13, "raman_active": false, "kinetic_energy": "O 73%, Cr 27%", "motion": "stretches Cr–O"}, {"frequency_cm-1": 1659, "symmetry": "Au", "relative_intensity": 4, "raman_active": false, "kinetic_energy": "H 93%", "motion": "bends H₂O groups"}, {"frequency_cm-1": 1660, "symmetry": "Ag", "relative_intensity": null, "raman_active": true, "kinetic_energy": "H 93%", "motion": "bends H₂O groups"}, {"frequency_cm-1": 3382, "symmetry": "Au", "relative_intensity": 67, "raman_active": false, "kinetic_energy": "H 95%", "motion": "stretches O–H"}, {"frequency_cm-1": 3382, "symmetry": "Ag", "relative_intensity": null, "raman_active": true, "kinetic_energy": "H 95%", "motion": "stretches O–H"}, {"frequency_cm-1": 3433, "symmetry": "Ag", "relative_intensity": null, "raman_active": true, "kinetic_energy": "H 93%", "motion": "stretches O–H"}, {"frequency_cm-1": 3437, "symmetry": "Au", "relative_intensity": 100, "raman_active": false, "kinetic_energy": "H 93%", "motion": "stretches O–H"}]}, "structure": {"cell": {"a": 7.542, "b": 7.968, "c": 8.042, "alpha": 90.99, "beta": 117.77, "gamma": 97.03}, "sites": [["Cs", "2i", 0.2647, 0.6679, 0.7422], ["Cd", "1a", 0, 0, 0], ["Cr", "2i", 0.262, 0.1724, 0.4944], ["Cr", "2i", 0.2894, 0.6496, 0.2436], ["O", "2i", 0.111, 0.5731, 0.2856], ["O", "2i", 0.1036, 0.1596, 0.2698], ["O", "2i", 0.1709, 0.267, 0.6101], ["O", "2i", 0.2257, 0.1879, 0.9572], ["O", "2i", 0.2344, 0.8151, 0.1246], ["O", "2i", 0.3026, 0.9897, 0.5651], ["O", "2i", 0.3356, 0.51, 0.1261], ["O", "2i", 0.5067, 0.7072, 0.4637], ["H", "2i", 0.1924, 0.2082, 0.8264], ["H", "2i", 0.2414, 0.3004, 0.0181]], "relaxed_in": "r²SCAN", "starting_structure": "a calculated one from the Materials Project"}, "ground_state": {"method": "r²SCAN", "program": "dft", "energy_above_hull_meV_per_atom": 0, "magnetic_order": "none"}, "notes_on_the_results": {"notes": ["The Born charges, as means over directions and each element's atoms, are 1.44 for Cs, 2.81 for Cd, 3.05 for Cr, −1.29 for O and 0.68 for H. A line's dipole needn't follow from the mean Born charges, since their principal values run from 2.09 to 3.41 for Cd, from 2.51 to 3.84 for Cr, from −4.13 to −0.23 for O and from 0.19 to 1.43 for H."]}, "run_times": {"this_property": ["r²SCAN DFPT Γ-point phonons, permittivity and Born charges with their ground state (27 atoms, 48 k-points, further k-points of its own for the field's response): 2.1 min on 16 vCPUs (AMD EPYC)."]}}